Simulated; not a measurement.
{"formula": "TaNb2Ru", "space_group": "P4/mmm", "property": "Bader charges", "method": {"name": "r²SCAN, with Bader's analysis of the density", "program": "our DFT code", "known_error": "In our tests on over 100 crystals, our DFT code's and VASP's mean charges of an element differed by 0.01 e in the median, and by about 0.3 e at most, in perchlorates, where our DFT code's match a calculation with all the electrons."}, "notes": ["A Bader charge is not an oxidation state: in a salt it's usually smaller, and in an alloy it also counts how the atoms share the space.", "Our own script averages the atoms' charges, and gives any maximum of the density on a bond between two like atoms of a non-metal or metalloid to those atoms.", "Electrons between the atoms, as in an electride, count as an atom's unless the density has a maximum there.", "The values leave out spin–orbit coupling."], "caution": "The crystal's structure or ground state is in some doubt; see the notes after the results.", "values": {"mean_charges_e": {"Ta": 0.06, "Nb": 0.64, "Ru": -1.34}, "mean_basin_volumes_Å3": {"Ta": 17.1, "Nb": 15.0, "Ru": 19.9}}, "structure": {"cell": {"a": 4.561, "c": 3.218}, "sites": [["Ta", "1a", 0, 0, 0], ["Nb", "2e", 0, 0.5, 0.5], ["Ru", "1c", 0.5, 0.5, 0]], "relaxed_in": "r²SCAN", "starting_structure": "a calculated one from the Alexandria database"}, "ground_state": {"method": "r²SCAN", "program": "our DFT code", "energy_above_hull_meV_per_atom": 58, "magnetic_order": "none"}, "notes_on_the_results": {"notes": ["The remaining notes are on the crystal's structure and ground state.", "Another structure of this formula, one from OQMD in space group F-43m, lies 40 meV per atom below the crystal."]}, "run_times": {"this_property": ["Our DFT code, r²SCAN single point with Bader charges (4 atoms, 3,146 k-points): 39 s on 4 vCPUs (Intel Xeon)."]}}